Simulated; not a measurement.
{"film": "amorphous In–Ga oxide (In:Ga = 2:1)", "defect": "two H in an oxygen vacancy", "method": "Plane-wave PAW DFT in VASP 6.6.1, with the potentials In_d, Ga_d_GW, Zn, O and H, at 450 eV, in a periodic amorphous cell of about 72 metal atoms, made self-consistent at the one k-point (¼, ¼, ¼). Each run begins with a rough one in PBEsol, which in a charged cell gives a BRMIX warning, as it starts from neutral atoms. Every run is a single point at a structure that r²SCAN relaxed in our DFT code, in a cell that a learned potential had quenched. A defect's structure is a minimum from a search about one site. It needn't be the lowest there, nor its charge the stable one. The cell has one defect for about 100 O, and a uniform background cancels any charge. Its O are matched to the perfect film's by the least movement, which also names any vacant site, and a distance from the defect is from the nearest of that site and its H. r²SCAN and LAK are meta-GGAs, and HSE06 is a screened hybrid. A shift is a core electron's binding energy, as XPS sees it, less its element's mean in the perfect cell. An initial-state shift has no hole, and is that of the depth of r²SCAN's 1s level, for the metals too. A shift with the hole comes from the cost in total energy of taking an electron from one atom's O 1s, In 3d, Ga 2p or Zn 2p shell and out of the cell, while the valence electrons relax, without spin, and the atoms and the other core electrons are held. That cost less the 1s level's depth is set against its mean over eight O, or two atoms of that metal, drawn at random from the perfect cell, and the difference is added to the initial-state shift. A defect's cell is aligned with the perfect one on the levels of the half of the atoms that lie furthest from the defect. The atoms described are any hydroxyl's O, the nearest metal to any H on metal and, where electrons are trapped, the nearby metal or pair of metals whose spheres gain most s electrons in r²SCAN. Beside an H, those must also match the metals that hold the electrons in our DFT code. If that leaves no O or no metal, the most changed one is added, which is that within 4 Å whose 1s level the defect moves most, up or down. In, Ga and Zn count as bonded to O within 2.65, 2.35 and 2.5 Å, and to H within 2.45, 2.2 and 2.25, and H to O within 1.3.", "film's_making": "The film is modelled by 8 cubic, periodic and stoichiometric cells of 180 atoms, with no surface and no hydrogen of their own. A learned potential cooled each from a melt, at 10 K/ps from 1,900 to 700 K, at no pressure. r²SCAN relaxed the cells to zero pressure, though a cube keeps a shear stress of about 1 GPa, and aged them: it put a vacancy (neutral, and +2) or a proton at each O, or a hydride beside each metal atom, relaxed, undid that and relaxed again, and kept any form that was over 0.04 eV lower with no O–O or metal–metal bond. A wider search can still find lower ones. A sputtered or ALD film isn't made so, and its structure may differ.", "known_errors": "An initial-state shift can have the wrong sign beside a defect: in our first 450 or so defects, r²SCAN's hole added 0.4 to 1.0 eV at a hydroxyl, and took 0.3 to 1.0 eV from a metal with trapped electrons, 0.2 ± 0.1 from a hydride's metal and 0.1 ± 0.2 from an O beside a vacancy. Beside a charged defect that was alone, with no free carriers, the shifts would be roughly 0.2 eV higher for each positive charge and lower for each negative one, which can be 100% of them, and that isn't added. The few drawn atoms leave the zero of the shifts with a hole unsure by about 0.04 eV, or 8% of a shift of 0.5 eV. In five defects' cells, a cutoff of 600 eV or four k-points moved r²SCAN's shifts by at most 0.01 eV, or 2% of their mean size. Between gases, such shifts were within about 5% of those of PySCF with all electrons, though each metal had only two or three gases. No larger cell was tried, and no second code has repeated a film.", "lab_check": "Against hydroxyls' measured O 1s shifts in eight crystalline hydroxides and oxyhydroxides, r²SCAN's were 14% (0.16 eV) off on average, mostly too small, which passes our bar of 25%. LAK's and HSE06's were 12% off. In amorphous InGaZnO₄, ZnGa₂O₄ and ZnAl₂O₄, seven separations of O 1s from a metal's line, less the same in that metal's own oxide, were 92% (0.23 eV) off in r²SCAN, which misses that bar, though the sources themselves scatter by 0.1 to 0.3 eV. The shifts of metal–metal bonds in GaSe and InSe had the right sign and were 33% too small, but are too few for a test. No shift at a vacancy or a hydride was checked.", "series": "XPS shifts: pairs of H in oxygen vacancies in amorphous In–Ga oxide (In:Ga = 2:1)", "cell": {"name": "cell 6, site 78", "atoms_with_no_defect": "In48 Ga24 O108", "side_Å": 13.28, "film's_density_g/cm³": 6.44}, "charge": "+2", "hydrogen_is": "one H on metal and a hydroxyl", "metals_about_the_vacant_site_in_the_perfect_film": "In4", "atoms_within_4_Å_of_the_defect_or_described_below,_by_their_numbers_in_this_cell,_xyz_in_Å": "the vacant site: 0.31 -0.03 -0.15; H 179: 0.00 0.00 0.00; H 180: -0.30 -0.62 -3.75; O 159: -0.91 0.15 -3.77; In 9: -1.00 1.65 -0.22; In 13: -0.88 -1.00 1.46; O 87: -0.18 -1.95 -5.33; Ga 50: -2.41 -0.43 -2.67; O 79: -1.63 -2.07 -2.31; O 139: 1.94 0.06 -4.58; In 2: -1.11 -0.13 -6.07; In 15: 2.31 1.40 -0.74; O 133: 0.66 -2.35 0.87; In 24: 1.49 -2.12 -1.06; In 12: 0.85 1.71 -3.80; O 153: 0.41 2.05 -1.71; In 27: -0.80 -3.25 -3.89; O 130: 2.44 -0.42 -1.74; O 100: -2.12 0.81 1.51; O 113: 1.07 -2.86 -2.91; O 115: 0.41 0.39 2.86; O 112: 2.89 0.50 1.14; O 131: -2.65 0.76 -1.32; O 168: -0.01 1.69 -5.89; O 108: -0.24 3.13 1.26; O 166: -2.42 -2.25 0.81; In 16: 1.56 -2.15 -6.40; O 160: -3.88 -0.78 -3.77; Ga 49: 2.16 0.99 2.78; Ga 68: 3.30 -0.53 -3.42; In 5: -1.01 2.03 3.10; O 173: -2.59 -1.42 6.55; O 170: 0.57 -0.45 5.78; O 110: -3.15 1.06 -5.83", "atoms": [{"line": "O 1s of atom 159", "is": "a hydroxyl's O", "neighbours_(and_how_many_O_each_metal_has)": "Ga at 1.95 Å (4 O), In at 2.33 Å (6 O), In at 2.34 Å (6 O); H at 0.978 Å", "from_the_defect_Å": 0.98, "in_the_perfect_film": "Ga at 1.83 Å (4 O), In at 2.11 Å (6 O), In at 2.16 Å (6 O)", "moved_from_there_Å": 0.2, "initial-state_shift_in_r²SCAN_eV": 1.15, "of_which_the_change_from_the_perfect_film_eV": 1.69, "shift_with_the_hole_eV": {"r²SCAN": 1.89, "LAK": 2.03, "HSE06": 1.91}}, {"line": "In 3d of atom 9", "is": "the nearest metal to an H on metal", "neighbours": "O at 2.09, 2.17, 2.18, 2.22 and 2.23 Å; H at 1.94 Å; nearest metal Ga at 3.09 Å", "from_the_defect_Å": 1.94, "in_the_perfect_film": "O at 2.09, 2.15, 2.16, 2.20, 2.22 and 2.28 Å; nearest metal Ga at 3.13 Å", "moved_from_there_Å": 0.1, "initial-state_shift_in_r²SCAN_eV": 0.06, "of_which_the_change_from_the_perfect_film_eV": 0.34, "shift_with_the_hole_eV": {"r²SCAN": -0.1, "LAK": -0.1, "HSE06": -0.11}}], "other_atoms_within_4_Å": {"columns": "the atom (and its neighbours), its distance from the defect in Å, its initial-state shift in r²SCAN, and the change in that from the perfect film, in eV", "rows": ["In 13 (5 O and 1 H, was 6 O) 1.97 0.37 0.30", "O 87 (In3) 2.07 -0.42 0.22", "Ga 50 (4 O) 2.38 0.17 0.49", "O 79 (In2Ga) 2.45 0.05 0.15", "O 139 (In2Ga) 2.48 -0.17 0.09", "In 2 (6 O) 2.50 0.34 0.37", "In 15 (5 O, was 6 O) 2.52 0.36 0.22", "O 133 (In3Ga) 2.56 0.46 0.37", "In 24 (4 O, was 5 O) 2.57 0.44 0.43", "In 12 (6 O) 2.59 0.28 0.34", "O 153 (In4) 2.60 -0.04 0.23", "In 27 (5 O) 2.69 -0.22 0.17", "O 130 (In2Ga) 2.69 0.19 0.50", "O 100 (In4) 2.73 0.39 -0.02", "O 113 (In3) 2.76 -0.12 0.17", "O 115 (In2Ga2) 2.91 0.46 0.06", "O 112 (InGa2) 2.93 0.40 0.27", "O 131 (In2Ga) 3.05 -0.02 0.18", "O 168 (In4) 3.16 0.39 0.17", "O 108 (In3Ga) 3.39 -0.19 0.02", "O 166 (In2Ga) 3.40 0.05 0.07", "In 16 (5 O) 3.58 0.12 0.09", "O 160 (In2Ga2) 3.58 0.17 0.12", "Ga 49 (4 O) 3.61 0.33 0.12", "Ga 68 (4 O) 3.61 0.24 0.21", "In 5 (6 O) 3.84 -0.25 0.03", "O 173 (In3Ga) 3.84 -0.07 0.02", "O 170 (In3Ga) 3.85 0.30 0.11", "O 110 (In2Ga2) 3.91 0.69 0.20"]}, "initial-state_shifts_in_r²SCAN_of_the_cell's_106_O_other_than_a_hydroxyl's": {"mean_change_from_the_perfect_film_of_the_18_within_4_Å_eV": 0.16, "greatest_eV": {"here": 0.76, "at_the_same_sites_in_the_perfect_film": 0.8}, "number_over_+0.8_eV": {"here": 0, "at_the_same_sites_in_the_perfect_film": 0}}, "rough_addition_to_the_shifts_beside_the_defect_if_it_were_alone,_with_no_background_or_free_carriers,_as_a_point_charge_in_the_film's_calculated_static_permittivity_eV": 0.34, "mean_seconds_for_one_hole_on_16_vCPUs,_with_the_last_two_starting_from_r²SCAN's_orbitals": {"the start in PBEsol": 272, "r²SCAN": 414, "LAK": 585, "HSE06": 2603}, "run_times": ["r²SCAN ground state, with core levels and field gradients, in VASP, 2 runs (180 to 181 atoms): 545 to 695 s each on 16 vCPUs (Intel Xeon).", "single points with a core hole in r²SCAN, then LAK, then HSE06, in VASP, 2 runs (181 atoms): 3,015 to 4,735 s each on 16 vCPUs (AMD EPYC).", "LAK ground state, with core levels and field gradients, in VASP (181 atoms): 892 s on 16 vCPUs (AMD EPYC).", "HSE06 ground state, with core levels and field gradients, in VASP (181 atoms): 2,645 s on 16 vCPUs (Intel Xeon)."]}